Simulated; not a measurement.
{"formula": "PdCrO2", "space_group": "R-3m", "property": "relaxed structure and formation energy", "method": {"name": "r²SCAN", "program": "dft", "known_error": "On oxides and halides in our tests, it missed measured formation enthalpies by 0.07 eV per atom and volumes by 1% on average. Its competing phases and elements may have used any of our builds. Put on one zero, their energies agreed within 0.13 meV per atom in nine of ten, but about one magnetic run in fifty ended in another state."}, "notes": ["A learned potential took the relaxation's first steps, and DFT finished it. No distortion of lower symmetry was looked for, except any that an order of spins or orbitals brings, so the crystal may be unstable against one.", "The hull is built from a list of measured and predicted phases of these elements, in the same method. Most of those were relaxed by a learned potential and then loosely by DFT, which in a few left the potential's cell as it was.", "In our tests the cohesive energies of 22 transition metals missed by 0.4 eV per atom on average, and a compound carries its elements' errors in proportion.", "The states at the Fermi level are averaged over about 0.1 eV.", "The formation energy is relative to fcc Pd (ferromagnetic in r²SCAN, unlike the real metal; the moments lower that metal by about 10 meV per Pd atom), antiferromagnetic bcc Cr and O₂ molecules.", "Our list of phases has no other structure of this formula, so none was compared.", "Without a U, r²SCAN can turn an insulating oxide or halide with moments into a metal.", "r²SCAN can give a metal moments that are too large, or that the real one lacks, and can choose the wrong order."], "caution": "Some of these results are doubtful; see the notes after them.", "structure": {"cell": {"a": 2.917, "c": 18.17}, "sites": [["Pd", "3a", 0, 0, 0], ["Cr", "3b", 0, 0, 0.5], ["O", "6c", 0, 0, 0.1106]], "relaxed_in": "r²SCAN", "before_relaxation": {"source": "a calculated one from the Materials Project", "space_group": "R-3m", "cell": {"a": 2.944, "c": 18.058}, "sites": [["Pd", "3a", 0, 0, 0], ["Cr", "3b", 0, 0, 0.5], ["O", "6c", 0, 0, 0.1113]]}}, "values": {"formation_energy_eV_per_atom": -1.692, "energy_above_hull_meV_per_atom": 0, "cohesive_energy_eV_per_atom": 5.01, "band_gap_eV": 0.0, "states_at_fermi_level_per_eV_per_atom": 0.13, "unenhanced_sommerfeld_coefficient_mJ_per_K2_per_mol_of_atoms": 0.3, "density_g_per_cm3": 7.08, "volume_Å3_per_atom": 11.16, "magnetic_order": "antiferromagnetic", "kind_of_order_is_decided_in_this_method": true, "net_moment_μB_per_formula_unit": 0.0, "dimensions_of_bonding": 3, "is_polar": false, "nearest_neighbours_Å": {"Cr–O": 1.97, "Pd–O": 2.01}, "neighbours": {"Pd": "2 O at 2.01 Å (180° apart) and 6 Pd at 2.92 Å", "Cr": "6 O at 1.97 Å [CrO₆ octahedron, angles 84 to 96°]", "O": "3 Cr at 1.97 Å and 1 Pd at 2.01 Å"}, "shortest_distances_of_other_pairs_Å": {"Cr–Cr": 2.92, "Pd–Cr": 3.47}, "lowest_mixture_of_other_formulas": [{"formula": "Cr2O3", "space_group": "R-3c", "share_of_atoms": 0.625, "formation_energy_eV_per_atom": -2.435, "structure_is_from": "the Materials Project"}, {"formula": "PdO", "space_group": "P4_2/mmc", "share_of_atoms": 0.25, "formation_energy_eV_per_atom": -0.586, "structure_is_from": "the Materials Project"}, {"formula": "Pd", "share_of_atoms": 0.125}], "energy_above_that_mixture_meV_per_atom": -24}, "measured": ["The measured magnetic order is antiferromagnetic, in a commensurate 120° pattern, at 2 K, by neutron diffraction, on a single crystal (Takatsu et al., arXiv:1403.2804, 2014).", "The measured ordered moment of its Cr atoms is 2.2 μB, at 2 K, by neutron diffraction, on a single crystal (Takatsu et al., arXiv:1403.2804, 2014).", "The measured Néel temperature is 37.5 K, by heat capacity, on a polycrystal (Takatsu et al., arXiv:0903.5206, 2009).", "The measured direction of the moments is in a plane that contains c, in a 120° pattern, at 2 K, by neutron diffraction, on a single crystal (Takatsu et al., arXiv:1403.2804, 2014).", "The measured Weiss temperature is about −500 K, fitted from 250 to 350 K, by magnetic susceptibility, on a powder (Takatsu et al., arXiv:0903.5206, 2009).", "The measured resistivity is 8.2 μΩ cm, in the basal plane, at 295 K, from the resistance of cut bars, on single crystals (Hicks et al., arXiv:1504.08104, 2015).", "The measured Sommerfeld coefficient is 1.4 ± 0.2 mJ/K² per mole of formula units, in the antiferromagnetic state, from 0.35 to 4 K, by heat capacity, on a polycrystal (Takatsu et al., arXiv:0903.5206, 2009).", "A real order can be non-collinear, or repeat over a longer distance than any of the few arrangements that are calculated.", "An ordered moment that is measured by neutrons includes the orbital part, and in an antiferromagnet is lowered by zero-point fluctuations of the spins, while a calculated one is the spin within a sphere.", "Measured: band gap 0 eV (delafossite, paramagnetic, metallic, no gap)."], "notes_on_the_results": {"notes": ["Through its 6 O, Cr shares edges with 6 Cr. That count leaves out Pd.", "The relaxed crystal is itself among the listed phases, one from the Materials Project, and the Materials Project or the COD lists a sample in its space group.", "A non-collinear magnetic order, of which none was calculated, is likely to be lower.", "In its magnetic order, a distortion strains the crystal by up to 0.5% and shifts atoms by up to 0.02 Å, which is averaged out in the structure that is given.", "Its electrons could fill whole bands, but these overlap the next by at least 0.85 eV."]}, "run_times": {"relaxation_and_ground_state": ["r²SCAN single point, 17 runs: from 4 s (4 atoms, 784 k-points, spin-polarised, light settings) to 2.0 min (8 atoms, 3,136 k-points, spin-polarised) on 4 vCPUs, summing to 6.6 min.", "r²SCAN single point, 2 runs (16 atoms, 1,568 k-points, spin-polarised): 53 to 58 s each on 16 vCPUs (AMD EPYC).", "r²SCAN relaxation, 3 runs (4 atoms, spin-polarised): from 11 s (1,024 k-points, 6 steps) to 82 s (6,125 k-points, 6 steps) on 4 vCPUs, summing to 2.1 min.", "r²SCAN relaxation, 3 runs (spin-polarised, 5 steps): from 26 s (16 atoms, 224 k-points) to 2.4 min (16 atoms, 1,568 k-points) on 16 vCPUs (AMD EPYC), summing to 3.7 min.", "r²SCAN relaxation, 2 runs (spin-polarised): 4 s (8 atoms, 420 k-points, 5 steps) and 4 s (16 atoms, 216 k-points, 6 steps) on one H100 GPU.", "r²SCAN single point with band energies (16 atoms, 1,568 k-points, bands at 344 k-points, spin-polarised): 89 s on 16 vCPUs (AMD EPYC).", "Together these used 2.5 vCPU-hours and 8 s of an H100."]}}